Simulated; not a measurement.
{"step": "O2* → 2 O*", "covered_by": "Cl*, 8 in the cell, or 7.8 a nm²", "face": "Ir(111)", "about": "Part of a network of reactions for the thermal atomic layer deposition of Ir on itself. The slab was cut from the crystal at rev-vdW-DF2's lattice (a = 3.859 Å), and is 11.1 Å thick, with its lowest 67% of atoms held. In rev-vdW-DF2's tests of this slab with Cl, CO and an adatom, a finer k-mesh than the energies' moved an energy of adsorption by up to 0.02 eV (1.0%), a wider cell (where the site was the same) by 0.05 eV (2.3%), and more held layers by 0.06 eV (2.9%), where the percentages are of those energies' mean size.", "method": "Plane-wave PAW DFT in our DFT code. rev-vdW-DF2 made the structures and vibrations, from starts that learned potentials proposed, and r²SCAN+rVV10, optB88-vdW and RPBE are single points on those structures. optB88-vdW is close kin to rev-vdW-DF2, so their agreement shows little. RPBE has no dispersion, so it binds large fragments too weakly, to the slab and to each other. A star marks what is adsorbed. Energies are electronic, with no zero-point energy unless they say so. PET-MAD ran with D3 dispersion. The slab is Ir96, with its lowest 64 atoms held, in a cell of 1.03 nm² by 27.5 Å, with a dipole correction. Its k-mesh is 2×2 shifted for structures and 3×3 shifted for energies, which are extrapolated from a Gaussian smearing of 0.2 eV. Each energy had a search for lower electronic states. rev-vdW-DF2's also tested for a magnet, and the other methods have spin only where it found one. In a bond or a structure the slab's atoms are marked (s) and the layer's (l), and z is from the slab's highest atom under the layer alone. Atoms count as bonded within 1.22 times the sum of their covalent radii plus 0.1 Å, and hollows of different stacking aren't told apart. Wavenumbers are with the slab held still, so by the reduced mass the stretch of a bond to one of its atoms is too low, by up to about half where that atom is much the lighter. The layer is held still too, so the stretch of a heavy atom's bond to one of its light atoms can be several times too low. The layer's copies are spectators, and whatever the equation names is added to them. Every structure has that same count, which stay whole on the slab but are arranged anew, and its energy is taken against the layer alone, as its own search arranged it, which needn't be the lowest way. What is added can squeeze the spectators into the rest of a small cell, which can cost more than on a wide face at this coverage. Only a metal atom that is added, bare or in a complex, may bond to spectators, and not if one of its ligands is their like. Any other bond to one counts as another species, and so as another step. Whether such a layer would form, or last at a process's temperature, isn't tested here. Each reactant and product is at its lowest found, in a cell of its own with the whole layer. But O2* was sought by landing the free molecule, so a lower form may lie behind a barrier. A path may pass through such a form, and the values still count from the given one.", "the_layer_alone_in_rev-vdW-DF2": {"copies_by_their_bonds": {"Cl to 1 Ir": 4, "Cl to 3 Ir": 4}}, "search": "The learned potential PET-MAD began 18 scans and 40 guesses with the bonds half made, tried tops in 64 further arrangements of the spectators, and refined the lowest. DFT tried 3 of its lowest paths, and a lower one may exist. Moves between sites, of the spectators too, are taken to be faster than the step.", "known_errors": ["Against 15 barriers of small molecules on Ru, Rh, Ir and NiAl, derived from measurements (three are those of functionals that match molecular beams, one of them RPBE), the mean absolute error was 0.41 eV (46% of the mean size) in rev-vdW-DF2, 0.50 (55%) in r²SCAN+rVV10, 0.35 (39%) in optB88-vdW and 0.16 (18%) in RPBE. On average rev-vdW-DF2 put the 7 from the gas 0.56 eV (77%) too low, the 5 splittings on the surface 0.29 eV (31%) too low and the 3 recombinations 0.28 eV (22%) too high. In rev-vdW-DF2, 29 differences between them of over 0.2 eV (0.87 on average) were 58% off, and 86% had the right sign. So rev-vdW-DF2 missed our pass mark (0.2 eV and 25%, with differences under 50% off and 85% right in sign). RPBE met it. Trends between faces are barely tested. No measured case had a halogen, a precursor or a large ligand, or was on Mo or a silicide.", "That check is of clean faces. Among spectators only two values were checked, water's binding among O on Ru and CO's barrier to burning among O on Rh (with 0.44 of a layer, against the measured 0.5), and the mean absolute error was 0.18 eV (20% of the mean size) in rev-vdW-DF2, 0.33 (37%) in r²SCAN+rVV10, 0.18 (21%) in optB88-vdW and 0.27 (30%) in RPBE. These are too few for a pass.", "A lower arrangement may exist. A fragment that is no step's reactant has seldom had such a start.", "Of 161 random states and tops on covered faces, a search twice as long from another seed found one lower by over 0.1 eV for 29 (18%), by 1.12 eV at most, and only a higher one for 25. It found one for 1 of the 2 that had none.", "In 14 random cases with no spin in the narrower cells, VASP's r²SCAN+rVV10 gave the saddles' heights over their two ends within 0.008 eV of this program's on average (1.0% of their mean size), and 0.04 eV at worst."], "outcome": "The top is a saddle that was converged on DFT's forces, with a negative curvature along its mode. DFT relaxations from its two sides gave the structures before and after it. Those could stop at 0.05 eV/Å, so either may be a shelf and no true minimum.", "top_above_the_reactants_eV": {"covered": {"rev-vdW-DF2": 0.14, "r²SCAN+rVV10": 0.25, "optB88-vdW": 0.13, "RPBE": 0.18, "range": "0.12 eV, 69% of their mean size (0.12 eV without RPBE)"}, "clean": {"rev-vdW-DF2": 0.13, "r²SCAN+rVV10": 0.22, "optB88-vdW": 0.1, "RPBE": 0.13}}, "top_above_the_free_molecule_eV": {"covered": {"rev-vdW-DF2": -0.78, "r²SCAN+rVV10": -0.51, "optB88-vdW": -0.87, "RPBE": 0.22, "range": "1.09 eV, 183% of their mean size (0.36 eV without RPBE)", "signs": "differ, but only by RPBE's"}, "clean": {"rev-vdW-DF2": -1.46, "r²SCAN+rVV10": -1.32, "optB88-vdW": -1.51, "RPBE": -0.73}}, "top_above_the_products_eV": {"covered": {"rev-vdW-DF2": 1.38, "r²SCAN+rVV10": 1.79, "optB88-vdW": 1.28, "RPBE": 1.08, "range": "0.71 eV, 51% of their mean size (0.51 eV without RPBE)"}, "clean": {"rev-vdW-DF2": 2.5, "r²SCAN+rVV10": 2.8, "optB88-vdW": 2.47, "RPBE": 2.3}}, "reaction_energy_eV": {"covered": {"rev-vdW-DF2": -1.24, "r²SCAN+rVV10": -1.54, "optB88-vdW": -1.15, "RPBE": -0.89, "range": "0.65 eV, 54% of their mean size (0.39 eV without RPBE)", "signs": "agree"}, "clean": {"rev-vdW-DF2": -2.37, "r²SCAN+rVV10": -2.57, "optB88-vdW": -2.37, "RPBE": -2.16}}, "rise_of_the_top_from_the_clean_face_eV": {"rev-vdW-DF2": 0.68, "r²SCAN+rVV10": 0.82, "optB88-vdW": 0.64, "RPBE": 0.96, "range": "0.32 eV, 41% of their mean size (0.18 eV without RPBE)", "signs": "agree"}, "rates": {"about": "By transition-state theory, at kT/h over the highest in free energy of the top and the two sides, with no tunnelling, diffusion or count of equivalent paths. Where two fragments meet, a constant is per site, and is to be multiplied by both coverages. The adsorbate's atoms vibrate harmonically on a rigid slab, with imaginary modes and those under 50 cm⁻¹ raised to that, which understates the entropy of what is loosely bound. They leave out the layer's own vibrations and the entropy of its arrangements.", "°C": [200, 300, 400], "forward": {"rev-vdW-DF2_zero_point_change_to_the_top_eV": -0.03, "rev-vdW-DF2_prefactor_over_the_top_at_300_°C_per_s": "7.8e+12", "log10_rate_constant_per_s": {"rev-vdW-DF2": [11.6, 11.9, 12.1], "r²SCAN+rVV10": [10.5, 11.0, 11.3], "optB88-vdW": [11.8, 12.1, 12.2], "RPBE": [11.2, 11.5, 11.8], "range": [1.3, 1.1, 0.9], "range_without_RPBE": [1.3, 1.1, 0.9]}}, "backward": {"rev-vdW-DF2_zero_point_change_to_the_top_eV": -0.04, "rev-vdW-DF2_prefactor_over_the_top_at_300_°C_per_s": "1.8e+13", "log10_rate_constant_per_s": {"rev-vdW-DF2": [-1.1, 1.5, 3.3], "r²SCAN+rVV10": [-5.5, -2.2, 0.2], "optB88-vdW": [0.0, 2.4, 4.1], "RPBE": [2.1, 4.1, 5.5], "range": [7.6, 6.3, 5.3], "range_without_RPBE": [5.5, 4.6, 3.9]}}, "from_the_gas": {"about": "Of an ideal gas that is trapped at every collision, and then either leaves or takes this step, on 15 sites a nm². It assumes a free way to where the path begins, which may be a ready hole in the layer, so the real chance may be orders of magnitude lower.", "collisions_per_site_and_s_at_10_Pa": [14000.0, 13000.0, 12000.0], "log10_chance_per_collision_if_the_way_in_is_free": {"rev-vdW-DF2": [0.0, 0.0, 0.0], "r²SCAN+rVV10": [0.0, -0.2, -0.5], "optB88-vdW": [0.0, 0.0, 0.0], "RPBE": [-6.8, -6.2, -5.8], "range": [6.8, 6.2, 5.8], "range_without_RPBE": [0.0, 0.2, 0.5]}}}, "in_rev-vdW-DF2": {"apart": {"O2*": "O to 1 Ir (×2)", "O*": "O to 3 Ir"}, "along_the_path": {"before": {"eV_against_the_top_on_the_structures_mesh": -0.14, "parting_O1–O2_Å": 1.41, "bonded": "O to 1 Ir (×2)"}, "top": {"eV_against_the_top_on_the_structures_mesh": 0.0, "parting_O1–O2_Å": 1.71, "bonded": "O to 1 Ir (×2)"}, "after": {"eV_against_the_top_on_the_structures_mesh": -0.29, "parting_O1–O2_Å": 2.54, "bonded": "O to 1 Ir (×2)"}}, "at_the_top": {"bonds_to_the_slab_Å": {"O1–Ir(s)": [1.87], "O2–Ir(s)": [1.86]}, "bader_charge_e": -0.84, "bader_charges_e": {"O1": -0.42, "O2": -0.41}, "work_function_eV": {"the_layer_alone": 6.01, "with_it": 6.19}, "wavenumbers_cm-1": "370i 182 276 311 580 628", "to_the_nearest_spectators_Å": ["O1–Cl(l) 2.93", "O1–Cl(l) 2.96", "O2–Cl(l) 3.13"], "structure_Å": "O1 0.00 0.00 1.81; O2 0.86 -1.47 1.82; Ir(s) -0.25 0.38 -0.01; Ir(s) 1.07 -1.92 0.03; Cl(l) -2.76 -0.97 1.93; Cl(l) -1.35 2.59 2.29; Cl(l) 2.61 -4.02 2.30"}}, "doubts": ["The barrier to getting through the layer from the gas has no estimate here, and may be what limits this step."], "run_times": ["a search for a fragment's layers with the learned potential PET-MAD (112 atoms): 2,053 s on 16 vCPUs (AMD EPYC).", "anneals by molecular dynamics, and relaxations with a learned potential, and not DFT (104 atoms): 101 s on one shared H100.", "relaxations with a learned potential, and not DFT (104 atoms): 1 s on one shared H100.", "rev-vdW-DF2 relaxation of a slab in our DFT code, 5 runs (104 atoms): 65 to 136 s each on 16 vCPUs (AMD EPYC).", "rev-vdW-DF2 single point on a slab in our DFT code, with a search for lower electronic states, 3 runs (104 to 106 atoms): 75 to 1,026 s each on 16 vCPUs (AMD EPYC, Intel Xeon).", "a search for a fragment's poses with the learned potential PET-MAD (98 atoms): 191 s on 16 vCPUs (AMD EPYC).", "a search for a step's saddles with the learned potential PET-MAD, 2 runs (98 to 106 atoms): 664 to 719 s each on 16 vCPUs (AMD EPYC, Intel Xeon).", "a search for a fragment's poses among spectators with the learned potential PET-MAD (106 atoms): 493 s on 16 vCPUs (AMD EPYC).", "rev-vdW-DF2 search for a saddle and its ends in our DFT code, with the learned potential PET-MAD choosing the steps (106 atoms): 2,350 s on 16 vCPUs (Intel Xeon).", "r²SCAN+rVV10 single point on a slab in our DFT code, with a search for lower electronic states, 2 runs (104 to 106 atoms): 242 to 790 s each on 16 vCPUs (AMD EPYC, Intel Xeon).", "optB88-vdW single point on a slab in our DFT code, with a search for lower electronic states, 2 runs (104 to 106 atoms): 56 to 117 s each on 16 vCPUs (AMD EPYC, Intel Xeon).", "RPBE single point on a slab in our DFT code, with a search for lower electronic states, 2 runs (104 to 106 atoms): 60 to 133 s each on 16 vCPUs (AMD EPYC, Intel Xeon).", "rev-vdW-DF2 force constants of an adsorbate by finite differences in our DFT code (106 atoms): 405 s on 16 vCPUs (AMD EPYC)."]}